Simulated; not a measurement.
{"step": "SiCl2I2* → SiClI2* + Cl*", "face": "ScSi(010)", "about": "Part of a network of reactions for the thermal atomic layer deposition of ScSi on itself. The slab was cut from the crystal at rev-vdW-DF2's lattice (a = 3.975, b = 9.870, c = 3.658 Å), and is 7.6 Å thick, with its lowest 50% of atoms held and Sc and Si outermost. In rev-vdW-DF2 it had the lowest surface energy of 26 endings of 9 low-index faces that aren't polar, each in its smallest cell, at chemical potentials midway between those of the film's equilibria with its two neighbouring solids. In rev-vdW-DF2's tests of this slab with Cl, CO and an adatom, a finer k-mesh than the energies' moved an energy of adsorption by up to 0.01 eV (0.6%), a wider cell (where the site was the same) by 0.007 eV (0.3%), and more held layers by 0.02 eV (1.1%), where the percentages are of those energies' mean size. Its low work function can bring the program's warning of density in the vacuum, but 7.5 Å more vacuum moved the energies of HN(CH₃)₂, CH₃ and Br by at most 0.001 eV (0.1% of their binding).", "method": "Plane-wave PAW DFT in our DFT code. rev-vdW-DF2 made the structures and vibrations, from starts that learned potentials proposed, and r²SCAN+rVV10, optB88-vdW and RPBE are single points on those structures. optB88-vdW is close kin to rev-vdW-DF2, so their agreement shows little, and RPBE has no dispersion, so it binds large fragments too weakly. A star marks what is adsorbed. Each fragment is alone in its cell on a clean face, where a film that grows is crowded and rough. Energies are electronic, with no zero-point energy unless they say so. The slab is Sc32Si32, with its lowest 32 atoms held, in a cell of 1.16 nm² by 27.5 Å, with a dipole correction. Its k-mesh is 2×2 shifted for structures and 3×3 for energies, which are extrapolated from a Gaussian smearing of 0.2 eV. Each energy had a search for lower electronic states. rev-vdW-DF2's also tested for a magnet, and the other methods have spin only where it found one. Wavenumbers are with the slab held still, so by the reduced mass the stretch of a bond to one of its atoms is too low, by up to about half where that atom is much the lighter. Reactants and products are each at their lowest found, and apart, from runs that aren't among those timed here. For a metal complex that any cycle doses, a whole silane, H2, O2, O3 and N2O, that is only among the forms in which it lands from the gas. Free molecules and solids were relaxed in rev-vdW-DF2 too, in cells and meshes of their own, and each method has one cutoff for them and the slab. Atoms count as bonded within 1.22 times the sum of their covalent radii plus 0.1 Å, and hollows of different stacking aren't told apart.", "search": "The learned potential PET-MAD began 18 scans and 40 guesses with the bonds half made, and refined the lowest. Another learned potential climbed from 32 copies of the lowest tops. DFT tried 2 of the lowest paths, and a lower one may exist. Moves between sites and conformers are taken to be faster than the step. One calculator jumped between all these structures, which is the likely cause of any warning on its trajectory's energy.", "known_errors": ["Against 15 barriers of small molecules on Ru, Rh, Ir and NiAl, derived from measurements (three are those of functionals that match molecular beams, one of them RPBE), the mean absolute error was 0.41 eV (46% of the mean size) in rev-vdW-DF2, 0.50 (55%) in r²SCAN+rVV10, 0.35 (39%) in optB88-vdW and 0.16 (18%) in RPBE. On average rev-vdW-DF2 put the 7 from the gas 0.56 eV (77%) too low, the 5 splittings on the surface 0.29 eV (31%) too low and the 3 recombinations 0.28 eV (22%) too high. In rev-vdW-DF2, 29 differences between them of over 0.2 eV (0.87 on average) were 58% off, and 86% had the right sign. So rev-vdW-DF2 missed our pass mark (0.2 eV and 25%, with differences under 50% off and 85% right in sign). RPBE met it. Trends between faces are barely tested. No measured case had a halogen, a precursor or a large ligand, or was on Mo or a silicide.", "A random 162 steps were searched again on PET-MAD alone, about three times as hard and from another seed. In rev-vdW-DF2 its top was over 0.1 eV lower (about 14% of a typical barrier) in 24, and that much higher in 11. Only 10 of the lower ones were converged saddles that lead to the products, and those were at most 0.5 eV lower.", "As a test of the program alone, VASP made r²SCAN+rVV10 single points on the same structures for 1099 steps of smaller fragments without spin. Its barriers differed from our DFT code's by a mean 0.004 eV (0.6% of their mean size), and by at most 0.03."], "outcome": "On the lowest proposed path DFT couldn't converge this step's saddle, so the barrier is only an estimate, which may be too high or too low. The top is no stationary point: DFT relaxed it with its reacting coordinates held where PET-MAD's path was highest, and with springs on any other bond within the adsorbate that was about to part. Its distances from the slab were held too, as a first relaxation slid away from that point or was otherwise unsound. ", "in_rev-vdW-DF2": {"apart": {"Cl*": "Cl to 2 Sc", "SiClI2*": "Si to 1 Sc; I to 2 Sc; I to 1 Sc"}, "at_the_top": {"bonds_to_the_slab_Å": {"Cl1–Sc(s)": [2.75]}, "own_bonds_Å": {"Cl1–Si2": 2.15, "Si2–Cl3": 2.1, "Si2–I4": 2.5, "Si2–I5": 2.57}, "bader_charge_e": -0.53, "bader_charges_e": {"Cl1": -0.8, "Si2": 1.75, "Cl3": -0.71, "I4": -0.37, "I5": -0.4}, "work_function_eV": {"clean": 2.93, "with_it": 4.06}, "d_band_centre_of_the_bonded_atoms_when_clean_eV": 1.38, "largest_move_of_a_slab_atom_Å": 0.07, "wavenumbers_cm-1": "26i 15i 8i 11 15 33 51 78 93 103 124 177 359 398 480", "structure_Å": "Cl1 0.00 0.00 2.71; Si2 0.99 0.02 4.62; Cl3 0.27 1.77 5.51; I4 0.18 -2.03 5.81; I5 3.52 0.07 4.19; Sc(s) 0.75 0.09 0.06"}}, "notes": ["SiCl2I2* has no energy, as it relaxed to SiCl2I* + I*."], "doubts": ["Some of these results are doubtful; see the notes after them."], "notes_on_the_results": {"doubts": ["On PET-MAD the molecule broke as it landed in 111 of 112 tries, so it probably also has a faster way to split than this one."]}, "run_times": ["a search for a fragment's poses with the learned potential PET-MAD (69 atoms): 756 s on 16 vCPUs (AMD EPYC).", "a search for a step's saddles with the learned potential PET-MAD (69 atoms): 1,584 s on 16 vCPUs (Intel Xeon).", "rev-vdW-DF2 search for a saddle and its ends in our DFT code, with the learned potential PET-MAD choosing the steps (69 atoms): 1,251 s on 16 vCPUs (AMD EPYC).", "rev-vdW-DF2 relaxation of a slab in our DFT code (64 atoms): 66 s on 16 vCPUs (Intel Xeon).", "rev-vdW-DF2 single point on a slab in our DFT code, with a search for lower electronic states, 3 runs (64 to 69 atoms): 44 to 457 s each on 16 vCPUs (Intel Xeon).", "r²SCAN+rVV10 single point on a slab in our DFT code, with a search for lower electronic states, 2 runs (64 to 69 atoms): 243 to 309 s each on 16 vCPUs (Intel Xeon).", "optB88-vdW single point on a slab in our DFT code, with a search for lower electronic states, 2 runs (64 to 69 atoms): 57 to 58 s each on 16 vCPUs (AMD EPYC, Intel Xeon).", "RPBE single point on a slab in our DFT code, with a search for lower electronic states, 2 runs (64 to 69 atoms): 38 to 144 s each on 16 vCPUs (AMD EPYC, Intel Xeon).", "searches for saddles and their ends with a learned potential, and not DFT (69 atoms): 84 s on one shared H100.", "rev-vdW-DF2 relaxation of a held top in our DFT code, with the learned potential PET-MAD choosing the steps (69 atoms): 80 s on 16 vCPUs (Intel Xeon).", "rev-vdW-DF2 force constants of an adsorbate by finite differences in our DFT code (69 atoms): 328 s on 16 vCPUs (AMD EPYC)."]}